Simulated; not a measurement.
{"formula": "KTlSeO3", "space_group": "P-3m1", "property": "spin–orbit splittings at the band edges", "method": {"name": "r²SCAN with spin–orbit coupling", "program": "dft", "known_error": "In our tests on 11 semiconductors with no atom heavier than tellurium, r²SCAN's split-off energies were typically 5% under the measured ones (in Carrier and Wei, arXiv:cond-mat/0403409), while its gaps are usually too narrow, and its spin splittings have had only one test against measurement (Sakano et al., arXiv:1205.3005)."}, "notes": ["The bands, and so the gap, were made self-consistent with spin–orbit coupling, with no atom moved.", "The crystal has an inversion, which with time reversal keeps every level twofold, so no band's spins are split.", "The remaining notes are on the crystal's structure and ground state.", "The gap in r²SCAN is typically 20 to 30% too narrow, by our tests.", "With spin–orbit coupling a gap in r²SCAN is usually too narrow, so it needn't be nearer the real one than the gap without."], "values": {"r²SCAN_gap_without_the_coupling_eV": 3.46, "r²SCAN_gap_with_the_coupling_eV": 3.24, "valence_top_at": "M", "conduction_bottom_at": "M", "valence_spin_splitting_meV": 0, "valence_spin_splitting_coefficient_α_eV_Å": 0, "conduction_spin_splitting_meV": 0, "conduction_spin_splitting_coefficient_α_eV_Å": 0}, "structure": {"cell": {"a": 6.178, "c": 7.095}, "sites": [["K", "1a", 0, 0, 0], ["K", "1b", 0, 0, 0.5], ["Tl", "2d", "1/3", "2/3", 0.1437], ["Se", "2d", "1/3", "2/3", 0.6643], ["O", "6i", 0.1904, 0.8096, 0.7674]], "relaxed_in": "r²SCAN", "starting_structure": "a guess, made by putting other elements into another crystal's structure, and relaxing or resizing it with learned potentials"}, "ground_state": {"method": "r²SCAN", "program": "dft", "energy_above_hull_meV_per_atom": 6, "magnetic_order": "none"}, "notes_on_the_results": {"notes": ["Without the coupling, neither edge is a threefold level that lies clear of the other bands, so no split-off energy is given."]}, "run_times": {"this_property": ["r²SCAN+SOC single point with band energies (12 atoms, 4×4×4 k-mesh, with a search for the band edges over many further k-points): 13 s on 16 vCPUs (Intel Xeon)."]}}